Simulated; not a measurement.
{"material": "amorphous C₆₃H₁₈Si₁₃N₆ at 2.643 g/cm³", "family": "covalent amorphous films", "design": {"base": "C", "second": "H", "second_percent": 18, "third": "Si", "third_percent": 13, "fourth": "N", "fourth_percent": 6, "packing": 93}, "nominal_atomic_percent": {"C": 63.0, "H": 18.0, "N": 6.0, "Si": 13.0}, "method": "One cell of this glass, which learned potentials quenched from the melt and DFT then relaxed. One cell's values scatter about the glass's. Springs hindered gas molecules from forming while it was hot, and where there is Si they also hinder any O from bonding to C or H. The density is an input. So fast a quench leaves far more dangling bonds than a real film has, and the composition may really crystallise or unmix. VASP then calculated the cells in r²SCAN+rVV10 at one k-point, without spin. A cell counts as relaxed if no force is over 0.15 eV/Å. A learned potential proposes how the ions follow a strain or a field, and directions in which it slides are pinned. That can leave one cell's modulus a fifth too high. The moduli are Voigt's averages, an upper bound. Neighbours are counted within 0.4 Å of the sum of their covalent radii but not across four-membered rings, and their means are over the atoms other than hydrogen. The mean bond length averages each kind of bond's median, and leaves out bonds to hydrogen. The formation energy is from the elements' crystals and molecules, whose runs had their own cutoff and k-meshes, with no correction. The electrons' responses are plain r²SCAN's. The spectrum is of independent electrons on a finer mesh, with the empty bands raised by HSE06's shift. The index is at 633 nm, from ε∞ in a finite field, with that spectrum's dispersion. A defect's absorption can pull a cell's index below √ε∞.", "check_against_measurements": {"summary": "Against measurements on deposited films, at their measured densities, this method's mean error, and its root-mean-square error in a change, were: Young's modulus 15% high and 31% (9 cases, and 4 with no value); index 31% high and 76% (10 cases, and 7 with no value); dielectric constant κ 4% low and 23% (13 cases, and 1 with no value). Over amorphous materials of all sorts, they were 1% high and 2% for 50 bond lengths, and 1% high and 13% for 53 coordination numbers. The index did no better than predicting no change. No formation energy or thermal conductivity was compared.", "properties": {"Young's modulus": {"bar": "missed, with an error in a change of 31%, against a bar of 22% and 143% for predicting no change", "least_change_taken_as_resolved": "37%"}, "dielectric constant κ": {"bar": "missed, with an error in a change of 23%, against a bar of 15% and 40% for predicting no change", "least_change_taken_as_resolved": "27%"}, "mean bond length": {"bar": "missed, with an error in a change of 2.7% among films, against a bar of 2% and 22% for predicting no change", "least_change_taken_as_resolved": "4%"}, "mean coordination number": {"bar": "missed, with an error in a change of 13% (15% among films), against a bar of 10% and 69% for predicting no change", "least_change_taken_as_resolved": "17%"}}, "failed": {"refractive index": "an error in a change of 76%, against a bar of 3.5% and 18% for predicting no change"}}, "atoms_in_the_cell": {"C": 71, "H": 20, "N": 6, "Si": 15}, "density_g_per_cm3": 2.643, "youngs_modulus_gpa": 282.388, "mean_coordination": 3.511, "mean_bond_length_angstrom": 1.607, "formation_energy_ev_per_atom": 0.296, "pressure_gpa": 12.114, "bulk_modulus_gpa": 184.419, "shear_modulus_gpa": 113.427, "failures": [], "structure_from_the_learned_potential": {"cubic_cell_side_angstrom": 9.531, "positions_angstrom": {"C": [[1.205, 3.347, 1.793], [5.512, 8.111, 5.195], [2.849, 3.244, 9.081], [6.229, 3.814, 8.336], [8.229, 6.108, 2.281], [9.113, 1.301, 5.966], [3.944, 2.903, 8.227], [2.232, 1.605, 7.029], [5.886, 8.458, 6.587], [8.733, 3.595, 6.739], [7.101, 5.499, 5.839], [3.29, 3.542, 0.773], [1.213, 2.421, 7.446], [7.127, 1.947, 4.502], [4.303, 7.047, 2.313], [7.859, 2.569, 0.124], [3.554, 1.705, 7.484], [1.713, 8.722, 8.591], [6.508, 0.154, 2.73], [4.305, 0.521, 7.278], [2.97, 5.141, 2.408], [4.854, 5.196, 0.843], [5.632, 1.744, 0.311], [0.426, 0.096, 6.13], [7.385, 0.927, 1.82], [5.617, 7.34, 0.28], [7.137, 6.174, 4.627], [1.894, 8.747, 0.469], [4.177, 0.845, 2.374], [2.472, 4.035, 1.766], [0.64, 3.032, 0.387], [8.741, 4.258, 8.071], [2.651, 0.38, 4.935], [5.195, 2.974, 9.107], [4.16, 5.739, 1.896], [1.052, 6.415, 3.112], [0.191, 4.123, 2.54], [6.402, 7.597, 7.463], [2.678, 0.595, 2.34], [4.86, 1.723, 3.371], [4.724, 3.75, 0.794], [5.726, 5.274, 8.087], [0.173, 5.603, 2.196], [3.337, 7.268, 3.452], [5.075, 7.88, 1.514], [6.735, 1.286, 6.875], [2.155, 0.414, 1.012], [6.14, 1.312, 3.628], [7.592, 3.615, 8.828], [4.775, 0.784, 0.911], [7.286, 8.53, 3.387], [0.416, 4.192, 9.018], [5.437, 5.984, 9.423], [7.645, 4.036, 5.82], [1.492, 3.202, 8.65], [7.359, 3.335, 4.505], [6.745, 7.611, 4.489], [7.497, 5.495, 3.432], [2.368, 6.131, 3.208], [7.197, 4.143, 3.387], [7.667, 1.219, 5.666], [5.246, 9.307, 1.927], [7.856, 8.511, 4.769], [9.179, 1.987, 0.331], [6.897, 1.751, 0.785], [0.643, 7.774, 3.512], [5.599, 0.312, 6.949], [6.479, 8.128, 8.902], [6.711, 6.124, 7.194], [1.901, 0.421, 6.203], [0.002, 2.457, 6.646]], "H": [[2.186, 1.245, 0.325], [5.236, 9.034, 4.691], [0.295, 4.0, 3.626], [3.724, 0.337, 5.12], [4.572, 5.631, 5.251], [1.983, 7.867, 1.102], [2.545, 1.386, 4.509], [7.554, 9.496, 5.361], [9.396, 1.368, 8.948], [5.174, 3.361, 1.704], [2.865, 6.788, 9.172], [6.149, 9.162, 8.868], [2.829, 3.343, 4.261], [7.046, 3.642, 2.438], [7.719, 5.818, 1.36], [2.166, 4.401, 5.65], [4.044, 0.36, 0.245], [8.774, 3.678, 2.292], [7.343, 1.18, 7.781], [4.868, 4.393, 3.507]], "N": [[4.852, 3.453, 5.832], [3.041, 7.36, 6.459], [0.225, 6.683, 6.511], [2.474, 4.791, 6.532], [8.927, 6.69, 9.152], [2.146, 6.159, 8.847]], "Si": [[2.907, 8.852, 7.263], [1.874, 6.282, 7.11], [4.068, 4.385, 7.048], [4.081, 6.995, 5.134], [2.256, 8.78, 3.537], [6.278, 3.037, 6.637], [0.151, 9.175, 7.989], [0.724, 5.799, 0.269], [8.253, 8.208, 0.035], [9.51, 7.987, 5.288], [8.54, 6.042, 7.636], [8.649, 7.951, 2.344], [4.312, 3.255, 4.22], [1.335, 1.815, 2.952], [9.147, 0.828, 1.799]]}}, "structure_relaxed_by_dft": {"cubic_cell_side_angstrom": 9.531, "positions_angstrom": {"C": [[1.187, 3.351, 1.819], [5.511, 8.114, 5.211], [2.838, 3.218, 9.1], [6.235, 3.806, 8.32], [8.208, 6.125, 2.242], [9.181, 1.347, 5.856], [3.937, 2.933, 8.216], [2.249, 1.598, 7.041], [5.896, 8.441, 6.606], [8.74, 3.596, 6.73], [7.127, 5.517, 5.828], [3.286, 3.498, 0.791], [1.203, 2.397, 7.467], [7.085, 1.982, 4.503], [4.297, 7.047, 2.297], [7.846, 2.549, 0.109], [3.561, 1.713, 7.48], [1.747, 8.649, 8.579], [6.463, 0.183, 2.77], [4.338, 0.539, 7.251], [2.956, 5.139, 2.403], [4.865, 5.183, 0.843], [5.614, 1.729, 0.28], [0.429, 0.101, 6.154], [7.349, 0.988, 1.883], [5.622, 7.34, 0.282], [7.133, 6.181, 4.609], [1.944, 8.687, 0.466], [4.113, 0.869, 2.347], [2.459, 4.036, 1.77], [0.63, 3.033, 0.417], [8.755, 4.243, 8.075], [2.649, 0.384, 4.938], [5.187, 2.977, 9.093], [4.164, 5.735, 1.892], [1.035, 6.446, 3.082], [0.181, 4.158, 2.557], [6.417, 7.576, 7.48], [2.598, 0.622, 2.347], [4.795, 1.748, 3.362], [4.721, 3.731, 0.8], [5.747, 5.275, 8.088], [0.161, 5.626, 2.189], [3.33, 7.272, 3.432], [5.08, 7.885, 1.512], [6.791, 1.249, 6.861], [2.09, 0.369, 1.013], [6.059, 1.336, 3.665], [7.592, 3.599, 8.819], [4.728, 0.792, 0.929], [7.25, 8.55, 3.399], [0.421, 4.175, 9.004], [5.452, 5.979, 9.426], [7.699, 4.074, 5.795], [1.473, 3.173, 8.673], [7.363, 3.37, 4.5], [6.722, 7.613, 4.481], [7.481, 5.513, 3.394], [2.347, 6.141, 3.192], [7.175, 4.171, 3.367], [7.708, 1.267, 5.606], [5.223, 9.316, 1.93], [7.838, 8.507, 4.798], [9.161, 2.003, 0.389], [6.876, 1.718, 0.755], [0.614, 7.791, 3.493], [5.636, 0.302, 6.961], [6.516, 8.112, 8.912], [6.734, 6.122, 7.197], [1.916, 0.417, 6.22], [0.048, 2.471, 6.615]], "H": [[2.056, 1.203, 0.326], [5.23, 9.044, 4.714], [0.314, 4.071, 3.646], [3.725, 0.308, 5.116], [4.584, 5.639, 5.222], [2.121, 7.8, 1.083], [2.573, 1.401, 4.536], [7.544, 9.433, 5.409], [9.409, 1.3, 9.067], [5.193, 3.343, 1.708], [2.925, 6.726, 9.14], [6.204, 9.157, 8.889], [2.771, 3.308, 4.292], [7.012, 3.658, 2.423], [7.718, 5.813, 1.317], [2.216, 4.471, 5.574], [4.012, 0.331, 0.258], [8.756, 3.702, 2.344], [7.424, 1.13, 7.752], [4.816, 4.442, 3.513]], "N": [[4.863, 3.447, 5.815], [3.031, 7.356, 6.422], [0.234, 6.651, 6.48], [2.47, 4.783, 6.506], [8.97, 6.645, 9.147], [2.193, 6.1, 8.827]], "Si": [[2.941, 8.833, 7.267], [1.88, 6.275, 7.096], [4.07, 4.392, 7.038], [4.069, 7.0, 5.11], [2.242, 8.783, 3.529], [6.297, 3.016, 6.603], [0.205, 9.238, 8.033], [0.77, 5.773, 0.267], [8.314, 8.165, 0.002], [9.514, 7.987, 5.293], [8.56, 6.03, 7.633], [8.597, 7.969, 2.325], [4.266, 3.29, 4.218], [1.312, 1.86, 3.055], [9.097, 0.957, 1.934]]}}, "run_times": ["melt and quenches on learned NEPs in LAMMPS, and an anneal on PET-MAD-S 1.6, 6 runs (112 to 116 atoms): 5,697 to 7,984 s each on 4 vCPUs (AMD EPYC).", "r²SCAN+rVV10 relaxation in VASP, 6 runs (112 to 116 atoms): 279 to 525 s each on 16 vCPUs (AMD EPYC, Intel Xeon).", "r²SCAN response to a field in VASP, 2 runs (116 atoms): 857 to 1,198 s each on 16 vCPUs (AMD EPYC, Intel Xeon).", "r²SCAN+rVV10 force constants in VASP, 2 runs (116 atoms): 502 to 537 s each on 16 vCPUs (AMD EPYC, Intel Xeon).", "r²SCAN+rVV10 elastic constants in VASP, 6 runs (112 to 116 atoms): 499 to 733 s each on 16 vCPUs (AMD EPYC, Intel Xeon).", "HSE06 levels in VASP, 4 runs (116 atoms): 50 to 87 s each on 16 vCPUs (AMD EPYC, Intel Xeon).", "r²SCAN optical spectrum in VASP, 4 runs (116 atoms): 182 to 810 s each on 16 vCPUs (AMD EPYC, Intel Xeon).", "r²SCAN response to a field in VASP, with no result, 2 runs: 41 to 63 s each on 16 vCPUs (AMD EPYC)."]}